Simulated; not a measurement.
{"formula": "Ca(OH)At", "space_group": "C2/m", "property": "relaxed structure and formation energy", "method": {"name": "r²SCAN", "program": "our DFT code", "known_error": "On layered and molecular crystals in our tests, it missed measured formation enthalpies by 0.09 eV per atom on average, and without dispersion forces made volumes 4% too large."}, "notes": ["The values with spin–orbit coupling rest on a further run, with no atom moved. All the others leave it out. In our tests on six compounds, our DFT code and VASP differed by 0.01 eV per atom on average in the coupling's effect on the formation energy.", "The hull is built from a list of measured and predicted phases of these elements, in the same method. Most of those were relaxed by a learned potential and then loosely by DFT, which in a few left the potential's cell as it was.", "The formation energy leaves out zero-point energy, which matters with so much hydrogen.", "Our list of phases has no other structure of this formula, so none was compared.", "Nearly all the compounds of At from which the hull is built are copies of like elements' compounds, so a missing competing phase is likelier than usual.", "Spin–orbit coupling, left out unless a result names it, is strong in At. In our r²SCAN tests it raised four astatides' formation energies by 0.2 eV per At atom, lowered KAtF₄'s by as much, and narrowed the astatides' gaps by up to 0.9 eV.", "Astatine has no stable isotope, so this crystal is radioactive.", "The gap in r²SCAN is typically 20 to 30% too narrow, by our tests.", "With spin–orbit coupling a gap in r²SCAN is usually too narrow, so it needn't be nearer the real one than the gap without."], "values": {"formation_energy_eV_per_atom": -1.902, "energy_above_hull_meV_per_atom": 0, "band_gap_eV": 3.18, "gap_is_direct": false, "least_direct_gap_eV": 3.37, "density_g_per_cm3": 4.96, "volume_Å3_per_atom": 22.37, "magnetic_order": "none", "formation_energy_with_spin_orbit_eV_per_atom": -1.845, "band_gap_with_spin_orbit_eV": 2.66, "least_direct_gap_with_spin_orbit_eV": 2.76, "dimensions_of_bonding": 2, "is_polar": false, "nearest_neighbours_Å": {"O–H": 0.97, "Ca–O": 2.32, "H–At": 3.07}, "neighbours": {"Ca": "3 O (1 at 2.32 and 2 at 2.33 Å) and 3 At (1 at 3.33 and 2 at 3.41 Å) [1 more At at 3.68 Å]", "O": "1 H at 0.97 Å and 3 Ca (1 at 2.32 and 2 at 2.33 Å)", "H": "1 O at 0.97 Å", "At": "2 H at 3.07 Å and 3 Ca (1 at 3.33 and 2 at 3.41 Å)"}, "shortest_distances_of_other_pairs_Å": {"Ca–Ca": 3.55}, "lowest_mixture_of_other_formulas": [{"formula": "Ca(OH)2", "space_group": "P-3m1", "share_of_atoms": 0.625, "formation_energy_eV_per_atom": -2.018, "structure_is_from": "the Materials Project"}, {"formula": "CaAt2", "space_group": "P-3m1", "share_of_atoms": 0.375, "formation_energy_eV_per_atom": -1.601, "structure_is_by_analogy": true}], "energy_above_that_mixture_meV_per_atom": -41}, "structure": {"cell": {"a": 12.443, "b": 4.195, "c": 7.249, "beta": 108.97}, "sites": [["Ca", "4i", 0.212, 0, 0.2911], ["O", "4i", 0.3323, 0, 0.6119], ["H", "4i", 0.4127, 0, 0.629], ["At", "4i", 0.0976, 0, 0.8067]], "relaxed_in": "r²SCAN", "before_relaxation": {"source": "a guess, made by putting other elements into another crystal's structure, with its cell estimated from like compounds, by learned potentials and a fit to DFT's volumes", "space_group": "C2/m", "cell": {"a": 12.379, "b": 4.235, "c": 7.415, "beta": 109.1}, "sites": [["Ca", "4i", 0.2075, 0, 0.2978], ["O", "4i", 0.3345, 0, 0.6062], ["H", "4i", 0.4142, 0, 0.6138], ["At", "4i", 0.1001, 0, 0.8113]]}}, "notes_on_the_results": {"notes": ["DFT reaches this structure both by itself and after a learned potential has taken the relaxation's first steps. No distortion of lower symmetry was looked for, except any that an order of spins or orbitals brings, so the crystal may be unstable against one.", "Through its 3 O, Ca shares edges with 2 Ca, and corners with 2 Ca (Ca–O–Ca 128°). That count leaves out At.", "The strongest bonds, judged by their lengths, form layers, and the shortest contact between those is H–At at 3.07 Å. Between atoms other than H it is Ca–At at 3.68 Å.", "The formation energy is relative to fcc Ca, O₂ molecules, H₂ molecules and solid At₂ (a calculated form, as the solid has never been made).", "The relaxed crystal is itself among the listed phases, one built by analogy with a form of CaOHI.", "No moments survive from a start with parallel spins.", "The band gap is indirect, from the zone-boundary point k = (1, 0, 0) to Γ. The least direct gap lies at Γ. Here k is in the reciprocal axes of the conventional cell."]}, "run_times": {"relaxation_and_ground_state": ["The learned potential PET-MAD, first guess at the structure, which DFT may not use (8 atoms): 14 s on 4 vCPUs (Intel Xeon).", "Our DFT code, r²SCAN single point, 4 runs (8 atoms): from 7 s (36 k-points) to 45 s (60 k-points, spin-polarised) on 4 vCPUs (Intel Xeon), summing to 1.8 min.", "Our DFT code, r²SCAN relaxation, 2 runs (8 atoms): 26 s (36 k-points, 6 steps) and 2.5 min (60 k-points, 29 steps) on 4 vCPUs (Intel Xeon).", "Our DFT code, r²SCAN single point with band energies, 2 runs (8 atoms, 72 k-points): 14 s (bands at 10 k-points) and 23 s (bands at 87 k-points) on 4 vCPUs (Intel Xeon).", "Our DFT code, r²SCAN+SOC single point with band energies (8 atoms, 36 k-points, bands at 10 k-points): 50 s on 4 vCPUs (Intel Xeon).", "Our DFT code, r²SCAN+SOC single point with band energies (8 atoms, 36 k-points, with a search for the band edges over many further k-points): 2.3 min on 16 vCPUs (Intel Xeon).", "Together these used 62 vCPU-minutes."]}}